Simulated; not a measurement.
{"material": "amorphous Ge₂₆P₁₄Si₇Te₅₃", "family": "selector and phase-change alloys", "design": {"base": "Te", "second": "Ge", "second_percent": 26, "third": "Si", "third_percent": 7, "fourth": "P", "fourth_percent": 14}, "nominal_atomic_percent": {"Ge": 26.0, "P": 14.0, "Si": 7.0, "Te": 53.0}, "method": "One cell of this glass, which learned potentials quenched from the melt and DFT then relaxed. One cell's values scatter about the glass's. The melts were cooled under a load, which was chosen to bring six trial glasses near their measured densities. So fast a quench leaves more disorder than a real glass has, and the composition may really crystallise or unmix. VASP then calculated the cells in r²SCAN+rVV10 at one k-point, without spin. A cell counts as relaxed if no force is over 0.15 eV/Å. A learned potential proposes how the ions follow a strain or a field, and directions in which it slides are pinned. That can leave one cell's modulus a fifth too high. The moduli are Voigt's averages, an upper bound. Neighbours are counted within 0.4 Å of the sum of their covalent radii but not across four-membered rings, and their means are over the atoms. The mean bond length averages each kind of bond's median. The formation energy is from the elements' crystals and molecules, whose runs had their own cutoff and k-meshes, with no correction. The electrons' responses are plain r²SCAN's. The spectrum is of independent electrons on a finer mesh, with the empty bands raised by HSE06's shift. Tauc's line is fitted where α is 100,000 to 400,000 per cm. The index is at 1550 nm, from that spectrum alone. The index leaves out the defects' absorption, below the Tauc gap or under 0.25 eV in r²SCAN. A nearly gapless cell's index can be a fifth from the others'.", "check_against_measurements": {"summary": "Against measurements on chalcogenide films and glasses, this method's mean error, and its root-mean-square error in a change, were: density 3% low and 4% (32 cases, and 1 with no value); Young's modulus 14% low and 20% (32 cases); index 7% high and 11% (18 cases); dielectric constant κ 4% high and 24% (8 cases, and 2 with no value); Tauc gap 22% low and 29% (27 cases). Over amorphous materials of all sorts, they were 1% high and 2% for 50 bond lengths, and 1% high and 13% for 53 coordination numbers. Between like materials the Tauc gap did no better than predicting no change. There were too few cases to judge dielectric constant κ. No formation energy or thermal conductivity was compared.", "properties": {"density": {"bar": "met", "least_change_taken_as_resolved": "10%"}, "Young's modulus": {"bar": "missed, with an error in a change of 20%, against a bar of 13% and 44% for predicting no change", "least_change_taken_as_resolved": "22%"}, "refractive index": {"bar": "missed, with an error in a change of 11%, against a bar of 3.5% and 22% for predicting no change", "least_change_taken_as_resolved": "13%"}, "mean bond length": {"bar": "missed, with an error in a change of 2.7% among films, against a bar of 2% and 22% for predicting no change", "least_change_taken_as_resolved": "4%"}, "mean coordination number": {"bar": "missed, with an error in a change of 13% (15% among films), against a bar of 10% and 69% for predicting no change", "least_change_taken_as_resolved": "17%"}}, "failed": {"Tauc gap, between like materials": "an error in a change of 29%, against a bar of 9% and 24% for predicting no change"}}, "atoms_in_the_cell": {"Ge": 26, "P": 14, "Si": 7, "Te": 53}, "density_g_per_cm3": 4.951, "youngs_modulus_gpa": 26.1, "mean_coordination": 2.86, "mean_bond_length_angstrom": 2.615, "formation_energy_ev_per_atom": 0.062, "bulk_modulus_gpa": 18.964, "shear_modulus_gpa": 10.271, "failures": [], "structure_from_the_learned_potential": {"cubic_cell_side_angstrom": 14.468, "positions_angstrom": {"Ge": [[6.43, 12.635, 4.209], [6.372, 1.783, 4.0], [13.184, 2.981, 2.428], [10.705, 2.735, 14.078], [8.982, 13.711, 6.448], [2.821, 5.258, 13.841], [13.263, 4.697, 5.777], [8.807, 12.476, 12.284], [12.973, 11.207, 9.414], [0.929, 1.265, 8.254], [11.502, 5.447, 11.214], [10.888, 9.725, 3.168], [10.327, 5.223, 3.37], [5.248, 10.665, 11.722], [5.634, 12.911, 7.765], [7.577, 1.509, 11.614], [3.081, 9.897, 6.395], [0.46, 13.852, 0.954], [2.818, 12.8, 4.311], [2.963, 11.163, 0.758], [13.928, 8.592, 13.292], [2.184, 4.011, 5.2], [3.469, 1.157, 0.03], [14.095, 9.697, 5.657], [4.381, 3.94, 7.048], [9.948, 1.701, 10.363]], "P": [[8.569, 8.046, 6.249], [10.833, 8.289, 8.79], [9.501, 10.373, 13.173], [12.303, 12.17, 13.584], [8.747, 5.554, 8.242], [8.328, 13.505, 14.357], [5.134, 11.222, 14.024], [9.046, 5.886, 6.022], [13.19, 14.211, 13.89], [7.472, 10.681, 2.037], [8.633, 7.79, 8.529], [6.179, 9.586, 0.618], [4.232, 3.027, 9.369], [10.737, 11.877, 2.152]], "Si": [[7.699, 9.015, 13.498], [9.098, 11.487, 0.664], [2.468, 3.849, 10.561], [6.107, 13.278, 14.314], [12.606, 11.147, 1.12], [7.217, 5.018, 5.028], [10.765, 8.501, 6.536]], "Te": [[5.193, 0.206, 12.453], [11.323, 3.038, 4.51], [12.418, 7.275, 5.073], [1.866, 7.907, 5.193], [1.573, 11.979, 6.637], [13.951, 11.013, 12.038], [8.571, 0.163, 4.008], [5.454, 6.328, 7.763], [8.477, 8.533, 2.883], [7.56, 0.301, 8.347], [11.182, 1.964, 7.964], [7.633, 11.448, 6.436], [3.06, 6.126, 11.344], [6.172, 3.703, 10.885], [11.213, 10.788, 5.602], [0.382, 3.776, 9.178], [8.145, 2.866, 13.875], [3.064, 11.181, 10.425], [13.635, 6.944, 11.222], [14.062, 13.694, 9.476], [0.921, 1.65, 5.669], [4.796, 3.728, 0.143], [11.417, 0.587, 0.987], [5.171, 6.49, 4.952], [12.603, 8.63, 1.253], [8.838, 6.981, 14.396], [6.908, 2.973, 6.478], [2.12, 13.079, 13.548], [7.009, 12.045, 10.46], [1.392, 1.459, 2.097], [4.061, 9.124, 8.702], [3.959, 4.311, 2.77], [12.059, 2.844, 11.822], [1.385, 5.85, 7.191], [11.663, 4.835, 0.845], [5.006, 14.102, 1.904], [14.13, 9.128, 8.322], [3.364, 0.659, 9.32], [2.218, 8.969, 13.583], [7.816, 4.237, 2.744], [0.524, 4.043, 13.786], [10.4, 10.721, 9.373], [11.511, 13.815, 7.105], [0.007, 11.916, 2.626], [2.745, 7.11, 1.172], [10.779, 13.706, 11.065], [0.199, 5.071, 3.484], [4.703, 14.373, 5.601], [4.404, 10.528, 4.221], [9.094, 6.272, 11.63], [11.289, 5.128, 8.581], [1.726, 2.073, 12.235], [6.05, 8.19, 11.774]]}}, "structure_relaxed_by_dft": {"cubic_cell_side_angstrom": 14.601, "positions_angstrom": {"Ge": [[6.451, 13.007, 4.111], [6.184, 2.263, 3.811], [13.221, 2.92, 2.897], [11.084, 2.705, 14.38], [8.796, 14.049, 6.433], [2.733, 5.026, 14.136], [13.391, 4.902, 6.0], [8.88, 12.414, 12.281], [12.985, 11.433, 9.423], [0.758, 1.401, 8.381], [11.741, 5.767, 11.532], [11.105, 9.68, 3.124], [10.27, 5.535, 3.896], [5.389, 10.708, 11.677], [5.481, 13.146, 7.703], [7.856, 1.874, 12.101], [3.044, 10.19, 6.234], [0.624, 13.813, 0.718], [2.74, 13.056, 4.158], [3.118, 11.192, 0.645], [14.26, 8.697, 13.215], [2.127, 4.157, 5.362], [3.6, 1.084, 0.016], [14.153, 10.039, 5.665], [4.263, 3.742, 7.499], [10.084, 1.639, 10.743]], "P": [[8.709, 8.201, 6.336], [10.929, 8.556, 8.844], [9.685, 10.352, 13.173], [12.521, 12.232, 13.549], [9.113, 5.714, 8.399], [8.488, 13.449, 14.357], [5.268, 11.272, 13.977], [9.082, 6.045, 6.145], [13.394, 14.241, 13.913], [7.586, 10.703, 1.874], [8.765, 7.956, 8.595], [6.351, 9.623, 0.392], [4.366, 2.577, 9.648], [10.949, 11.826, 1.99]], "Si": [[7.881, 8.987, 13.441], [9.263, 11.448, 0.548], [2.664, 3.611, 10.713], [6.278, 13.3, 14.336], [12.787, 11.122, 0.911], [7.091, 5.302, 5.352], [10.889, 8.755, 6.591]], "Te": [[5.565, 0.401, 12.542], [11.26, 3.274, 4.877], [12.462, 7.418, 5.113], [1.704, 8.174, 5.182], [1.45, 12.239, 6.506], [14.102, 11.113, 11.941], [8.521, 0.348, 4.009], [5.536, 5.917, 8.446], [8.651, 8.595, 2.71], [7.398, 0.399, 8.426], [10.808, 2.14, 8.165], [7.515, 11.741, 6.388], [3.346, 5.825, 11.706], [6.534, 3.974, 11.213], [11.174, 11.034, 5.549], [0.555, 3.938, 9.313], [8.492, 2.765, 14.5], [3.071, 10.911, 10.476], [14.259, 6.904, 11.344], [14.038, 13.954, 9.544], [0.652, 1.931, 5.823], [4.762, 3.56, 0.391], [11.657, 0.387, 0.918], [5.156, 6.857, 5.83], [12.827, 8.587, 0.893], [8.737, 6.764, 14.251], [6.726, 3.04, 6.426], [2.293, 12.992, 13.445], [7.035, 12.272, 10.417], [1.655, 1.184, 2.027], [4.145, 9.293, 8.457], [3.811, 3.963, 3.189], [12.186, 2.915, 11.984], [1.39, 6.083, 7.242], [11.963, 4.699, 1.209], [5.084, 14.121, 1.769], [14.21, 9.412, 8.33], [3.094, 0.458, 9.334], [2.4, 8.866, 13.679], [7.638, 4.694, 2.987], [0.422, 3.745, 13.941], [10.383, 10.976, 9.366], [11.311, 14.277, 7.077], [0.19, 11.802, 2.33], [2.544, 7.029, 1.189], [10.856, 13.763, 11.164], [0.146, 5.098, 3.617], [4.62, 0.03, 5.468], [4.402, 10.797, 4.091], [8.789, 5.593, 11.648], [11.659, 5.482, 8.799], [1.688, 1.865, 12.316], [6.338, 8.311, 11.579]]}}, "run_times": ["melt and quench on a learned NEP in LAMMPS, and an anneal on PET-MAD-S 1.6, 6 runs (100 atoms): 821 to 854 s each on 4 vCPUs (AMD EPYC).", "r²SCAN+rVV10 relaxation in VASP, 6 runs (100 atoms): 375 to 1,421 s each on 16 vCPUs (AMD EPYC, Intel Xeon).", "r²SCAN response to a field in VASP, 4 runs (100 atoms): 1,414 to 5,012 s each on 16 vCPUs (AMD EPYC, Intel Xeon).", "r²SCAN+rVV10 force constants in VASP, 4 runs (100 atoms): 513 to 748 s each on 16 vCPUs (AMD EPYC, Intel Xeon).", "r²SCAN+rVV10 elastic constants in VASP, 6 runs (100 atoms): 1,101 to 2,002 s each on 16 vCPUs (AMD EPYC, Intel Xeon).", "HSE06 levels in VASP, 4 runs (100 atoms): 143 to 168 s each on 16 vCPUs (AMD EPYC).", "r²SCAN optical spectrum in VASP, 4 runs (100 atoms): 485 to 757 s each on 16 vCPUs (AMD EPYC, Intel Xeon)."]}